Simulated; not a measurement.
{"formula": "Mg4Sn5", "space_group": "I4/mmm", "property": "optical response and colour of a metal", "method": {"name": "r²SCAN", "program": "dft", "known_error": "In our tests on 21 metals, its reflectance near 633 nm missed the measured one by 4 percentage points in the median, but by 19 to 28 in copper, TiN and AuAl₂, and in an earlier test by 38 in VN."}, "notes": ["The spectrum is that of independent particles, without local fields or spin–orbit coupling. The free electrons' damping isn't calculated, but taken as 0.1 eV. The transitions between bands are smeared by 0.1 eV, and their lifetimes, which would smooth peaks and dips, are left out.", "A reflectance is a flat surface's at normal incidence, and the colour is that of its mirror reflection in daylight. They and ε are means over polarisations. The film is free-standing and has that mean ε, and the sunlight is AM1.5G. The sphere is far smaller than the wavelength, and a value for a range is a mean over photon energy. The dip is the lowest clear local minimum from 390 to 750 nm, and its place is only rough.", "The lowest plasmon is taken as the first energy at which ε₁ rises through zero with an ε₂ under 2, or under 5 if that zero is sharp. The strongest peak of energy loss can lie far higher. Over 8 eV ε₁ often grazes zero, so the plasmon can be many eV wide, and another zero could have counted. Its energy hasn't been tested against measurement.", "The remaining notes are on the crystal's structure and ground state.", "r²SCAN puts grey tin, the reference for Sn, about 0.1 eV per atom too far below white tin, the metal (against the real difference in Mehl et al., arXiv:2010.07168). So a metal's formation energy can be about 0.1 eV too high for each Sn atom, as our fit to measured intermetallics also finds, with a wide scatter. That changes its energy above the hull only where elemental Sn is a competing phase."], "values": {"unscreened_plasma_energy_of_free_electrons_eV": 6.78, "least_unscreened_plasma_energy_over_polarisations_eV": 6.11, "polarisation_of_plasmon_and_onset": "across c", "lowest_plasmon_eV": 12.99, "interband_onset_eV": null, "reflectance_percent": {"450 nm": 83, "550 nm": 80, "633 nm": 79, "650 nm": 80}, "permittivity_at_633_nm": {"ε1": -27, "ε2": 24}, "dip_in_reflectance": {"wavelength_nm": 600, "reflectance_percent": 77}, "interband_ε2": {"0.5 eV": 194, "0.75 eV": 99, "1 eV": 68, "1.25 eV": 53, "1.5 eV": 35, "2 eV": 24, "3 eV": 9.1, "5 eV": 1.8}, "plasmonic_quality_−ε1/ε2_at_633_nm": 1.1, "colour_CIELAB": {"L*": 92, "a*": -1, "b*": -2, "C*": 3}, "sunlight_absorbed_by_an_opaque_piece_percent": 17, "daylight_through_a_10_nm_film_percent": 12, "width_of_hyperbolic_range_eV": 0.0, "absorption_of_a_small_sphere_in_water_um2_per_um3": {"400 to 700 nm": 5.8, "700 to 1350 nm": 1.8}, "mean_interband_ε2_from_800_to_2500_nm": 80}, "structure": {"cell": {"a": 10.03, "c": 4.324}, "sites": [["Mg", "8h", 0.335, 0.335, 0], ["Sn", "2a", 0, 0, 0], ["Sn", "8i", 0.3224, 0, 0]], "relaxed_in": "r²SCAN", "starting_structure": "a calculated one from the Alexandria database"}, "ground_state": {"method": "r²SCAN", "program": "dft", "energy_above_hull_meV_per_atom": 180, "magnetic_order": "none"}, "notes_on_the_results": {"notes": ["The free electrons' plasma energy is 6.78 eV (7.1 across c and 6.1 along c). The plasmon is given for light polarised across c, where the crystal conducts best. With the transitions between bands, the lowest plasmon lies at 12.99 eV, where that polarisation's ε₁ rises through zero and ε₂, with the free electrons' part, is 0.12.", "For light polarised across c, the ε₂ of the transitions between bands is already over 1 at 0.3 eV, the lowest energy that is looked at, so no onset is given. A clear window, in which it stays under 1 just above the plasmon, is looked for only where the plasmon lies under 5 eV.", "At 633 nm, by axis, ε is −34 + 23i across c and −13 + 28i along c. Depending on the polarisation, it reflects 84% across c and 68% along c, a contrast of 16 points.", "The absorption of a small sphere of it in water has no strong, clear peak between 0.5 and 5 eV, but rises to 68 μm² per μm³ by 5 eV. The sphere's plasmon needs ε₁ near −3.5 and a small ε₂."]}, "run_times": {"this_property": ["r²SCAN single point with independent-particle optics (9 atoms, 320 k-points, 80-point k-mesh for the optics, 119 bands, k·p interpolation between the k-points): 67 s on 4 vCPUs (Intel Xeon)."]}}